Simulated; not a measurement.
{"formula": "Cu2GeS3", "space_group": "Fdd2", "property": "Bader charges", "method": {"name": "r²SCAN, with Bader's analysis of the density", "program": "our DFT code", "known_error": "In our tests on over 100 crystals, our DFT code's and VASP's mean charges of an element differed by 0.01 e in the median, and by about 0.3 e at most, in perchlorates, where our DFT code's match a calculation with all the electrons."}, "notes": ["A Bader charge is not an oxidation state: in a salt it's usually smaller, and in an alloy it also counts how the atoms share the space.", "Our own script averages the atoms' charges, and gives any maximum of the density on a bond between two like atoms of a non-metal or metalloid to those atoms.", "The remaining notes are on the crystal's structure and ground state.", "r²SCAN puts Cu's and Ag's filled d levels too high, so such a compound's gap is typically 0.6 to 1.1 eV too narrow, and can close."], "values": {"mean_charges_e": {"Cu": 0.55, "Ge": 1.3, "S": -0.8}, "mean_basin_volumes_Å3": {"Cu": 13.5, "Ge": 13.7, "S": 23.0}}, "structure": {"cell": {"a": 7.46, "b": 22.419, "c": 10.493}, "sites": [["Cu", "8a", 0, 0, 0], ["Cu", "8a", 0, 0, 0.4964], ["Cu", "16b", 0.0048, 0.1687, 0.4957], ["Ge", "16b", 0.0166, 0.3321, 0.4968], ["S", "16b", 0.0001, 0.4159, 0.8758], ["S", "16b", -0.0018, 0.0827, 0.8687], ["S", "16b", 0.0027, 0.2474, 0.8731]], "relaxed_in": "r²SCAN", "starting_structure": "a calculated one from the Materials Project"}, "ground_state": {"method": "r²SCAN", "program": "our DFT code", "energy_above_hull_meV_per_atom": 12, "magnetic_order": "none"}, "run_times": {"this_property": ["Our DFT code, r²SCAN single point with Bader charges (24 atoms, 96 k-points): 27 s on 16 vCPUs (AMD EPYC)."]}}